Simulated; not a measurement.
{"formula": "TeO2", "space_group": "Fdd2", "property": "orbital make-up of the electronic states", "method": {"name": "r²SCAN, with Löwdin's projections of the states", "program": "our DFT code", "known_error": "In our tests on 61 crystals, our DFT code and VASP agreed within 0.05 eV on a centre and 1 point on a share nine times in ten, but another choice of orbitals often changes a share by 10 to 60% of itself, and typically moves a centre by 0.1 eV, or by 0.3 for an early metal's d and 0.7 for a metal's p."}, "notes": ["Our DFT code projects the states on free atoms' orbitals, made orthogonal by Löwdin's method, and our own script averages over energy, so counts and shares are approximate.", "A shell's centre is the mean energy of the middle 80% of its filled states, over all its element's atoms, and its marks are the means around their 10% and 90% points. Its count includes its share of the bonds, so a formally empty shell has one too.", "What a shell has below the lowest energy that is counted, as in the 2s bands of N, O and F, is left out, so its count can be short.", "Energies are from the valence-band top, and states are counted down to −12 eV, or −17 for Te 5s. A shell may have gaps between its marks, so its centre is a mean and needn't be a level. Weight in a distant band can pull a mark far out, and the centre too.", "The shares of the highest filled and the lowest empty state are means over any states that are degenerate with them. Those within 0.3 eV can differ, since a flatter band nearby can outweigh that state.", "The rest of the states lies in shells that aren't named, such as most elements' outer s, or in no orbital, as between the atoms.", "These states are calculated without spin–orbit coupling, which would split Te 5p.", "The remaining notes are on the crystal's structure and ground state.", "The gap in r²SCAN is typically 20 to 30% too narrow, by our tests."], "structure": {"cell": {"a": 8.207, "b": 10.389, "c": 4.496}, "sites": [["Te", "8a", 0, 0, 0], ["O", "16b", 0.1015, 0.1879, 0.9641]], "relaxed_in": "r²SCAN", "starting_structure": "a calculated one from the Alexandria database"}, "values": {"filled_shells": {"Te 5s": {"electrons_per_atom": 1.4, "centre_eV": -8.19, "lower_mark_eV": -11.1, "upper_mark_eV": -0.7}, "Te 5p": {"electrons_per_atom": 1.9, "centre_eV": -4.44, "lower_mark_eV": -6.7, "upper_mark_eV": -1.1}, "O 2p": {"electrons_per_atom": 5.0, "centre_eV": -2.87, "lower_mark_eV": -6.7, "upper_mark_eV": -0.8}}, "shares_within_0.3_eV_of_the_valence_band_top_percent": {"O 2p": 74, "Te 5s": 15, "Te 5p": 8, "the rest": 2}, "shares_within_0.3_eV_of_the_conduction_band_bottom_percent": {"Te 5p": 65, "O 2p": 21, "the rest": 13}, "shares_of_the_highest_filled_state_percent": {"O 2p": 75, "Te 5s": 14, "Te 5p": 9, "the rest": 2}, "shares_of_the_lowest_empty_state_percent": {"Te 5p": 67, "O 2p": 19, "the rest": 14}}, "ground_state": {"method": "r²SCAN", "program": "our DFT code", "energy_above_hull_meV_per_atom": 14, "magnetic_order": "none"}, "notes_on_the_results": {"notes": ["The remaining notes are on the crystal's structure and ground state.", "The crystal lies 14 meV per atom above another structure of this formula, a measured one (COD 1530871) in space group P4_32_12."]}, "run_times": {"this_property": ["Our DFT code, r²SCAN single point with density of states (6 atoms, 7×7×7 k-mesh, 15×15×15 k-mesh for the density of states): 14 s on 16 vCPUs (AMD EPYC)."]}}